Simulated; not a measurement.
{"formula": "CsNiNp2S4", "space_group": "Cmcm", "property": "electric field gradients and quadrupole couplings", "method": {"name": "r²SCAN", "program": "our DFT code", "known_error": "In our tests on 74 crystals, none a known magnet or with a U, 83 quadrupole couplings lay typically 10% from the measured ones, but small ones can be far off, and in four salts with nearly degenerate d orbitals Fe's Mössbauer splittings were mostly 1.6 to 3 times too large."}, "notes": ["The gradients are for atoms at rest. Vzz is the tensor's principal value of largest size. A coupling is the size of eQVzz/h, for the isotope's tabulated quadrupole moment Q (Stone, IAEA, INDC(NDS)-0833, 2021). A site's number counts its element's sites in the structure's order.", "Spin–orbit coupling is left out, which can move the gradients at and beside Np. In our tests it moved some heavy elements' by next to nothing, and Bi's in Bi₂Se₃ by over half.", "The gradient at Ni is less sure than the known error says. In our repeats of gradients over 0.3 × 10²¹ V/m² that passed our other checks, our DFT code's and VASP's sizes differed by over a quarter at 17 of 48 sites of Ni and 12 of 44 of Ir, against 4% of all others.", "The gradients are those of the magnetic state, whose order, uneven filling of the orbitals or slight distortion can give a site a gradient or an asymmetry that the structure's symmetry forbids. Where it makes a site's atoms differ, the largest is given. An NQR line leaves out the hyperfine field of that order, which would split it.", "The remaining notes are on the crystal's structure and ground state.", "A partly filled 5f shell has several states in r²SCAN, and a calculation can end in one that is up to 0.1 eV per atom above the lowest, with another gap and another ranking of the magnetic orders. In our tests, r²SCAN's volumes for metals with moments on uranium, plutonium or americium ran from 6% too small to 15% too large.", "The ground state's moments on neptunium are the spins alone, without the orbital moments that spin–orbit coupling brings. The real moments on neptunium, and their order, may be quite different, and in many such metals they vanish.", "DFT can miss strong correlation in the 5f bands of neptunium, so the real states at the Fermi level may be quite different.", "Without a U, r²SCAN can turn an insulating sulfide or selenide with moments into a metal, as r²SCAN did GaV₄S₈ in our tests, though most such metals had no gap in HSE06 either.", "r²SCAN can give a metal moments that are too large, or that the real one lacks, and can choose the wrong order."], "caution": "Some of these results are doubtful; see the notes after them.", "structure": {"cell": {"a": 4.047, "b": 14.279, "c": 13.799}, "sites": [["Cs", "4c", 0, 0.0993, 0.25], ["Ni", "4c", 0, 0.8309, 0.25], ["Np", "8f", 0, 0.3646, 0.0582], ["S", "4a", 0, 0, 0], ["S", "4c", 0, 0.4063, 0.25], ["S", "8f", 0, 0.2569, 0.6111]], "relaxed_in": "r²SCAN", "starting_structure": "a calculated one from the Alexandria database"}, "values": {"sites": {"Cs": {"Vzz_1e21_V_per_m2": 6.11, "asymmetry": 0.9, "isotope": "133Cs", "quadrupole_coupling_size_MHz": 0.506, "highest_NQR_line_MHz": 0.099}, "Ni": {"Vzz_1e21_V_per_m2": -3.56, "asymmetry": 0.44, "isotope": "61Ni", "quadrupole_coupling_size_MHz": 14.0, "highest_NQR_line_MHz": 7.2}, "Np": {"Vzz_1e21_V_per_m2": null}, "S1": {"Vzz_1e21_V_per_m2": -1.51, "asymmetry": 0.43, "Vzz_axis": "at 89° to its shortest bond (to Np)", "isotope": "33S", "quadrupole_coupling_size_MHz": 2.53, "highest_NQR_line_MHz": 1.3}, "S2": {"Vzz_1e21_V_per_m2": 4.52, "asymmetry": 0.54, "Vzz_axis": "along a", "isotope": "33S", "quadrupole_coupling_size_MHz": 7.58, "highest_NQR_line_MHz": 3.97}, "S3": {"Vzz_1e21_V_per_m2": 3.75, "asymmetry": 0.37, "Vzz_axis": "towards a neighbouring Ni", "isotope": "33S", "quadrupole_coupling_size_MHz": 6.29, "highest_NQR_line_MHz": 3.22}}}, "ground_state": {"method": "r²SCAN", "program": "our DFT code", "energy_above_hull_meV_per_atom": 18, "magnetic_order": "ferrimagnetic"}, "notes_on_the_results": {"notes": ["In 10²¹ V/m², Vzz comes out as −5.38 (asymmetry 0.94) at Np. That isn't given as a value, since the f shell may be partly filled, and this calculation can't be relied on for which of its orbitals are filled.", "By Löwdin's projections, S1's p orbital along the axis of Vzz holds 1.61 electrons, and the two across it 1.54 each on average; S2's p orbital along the axis of Vzz holds 1.53 electrons, and the two across it 1.55 each on average; S3's p orbital along the axis of Vzz holds 1.51 electrons, and the two across it 1.55 each on average. These counts move charge from anions to cations, so they compare only between sites with like neighbours, and to about 0.03 electron. In our tests an imbalance of under 0.2 electron followed the gradient poorly.", "At Cs and Ni, a coarser mesh of k-points may change the gradient by up to a quarter, or by 0.04 × 10²¹ V/m² where it is small.", "Where the asymmetry is near 1, Vzz's sign and axis say little."]}, "run_times": {"this_property": ["Our DFT code, r²SCAN single point with electric field gradients, 2 runs (16 atoms, spin-polarised): 2.3 min (240 k-points) and 5.7 min (576 k-points) on 16 vCPUs (AMD EPYC).", "Our DFT code, r²SCAN single point (16 atoms, 240 k-points, spin-polarised): 2.8 min on 16 vCPUs (AMD EPYC).", "Together these used 2.9 vCPU-hours."]}}